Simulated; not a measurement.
{"step": "Ge• + NH₃ → Ge–NH₂ + H", "site": "a dangling bond on Ge, backed by two Ge and one O", "place": "0.9 Å into the Ge from interface 1, Ge(001) under GeO₂", "stack": "GeO₂ on Ge(001)", "series": ["a molecule that passivates one dangling bond and frees an H atom (at H99, a dangling bond on Ge, backed by two Ge and one O) in a stack of GeO₂ on Ge(001), by the molecule", "the step X• + NH₃ → X–NH₂ + H (X is the site's own atom), at the dangling bonds in a stack of GeO₂ on Ge(001)"], "model": "The clean cell has 193 atoms and is 11.4 × 11.4 Å in the plane. It repeats 18 Å of Ge and 11 Å of amorphous GeO₂, with no vacuum. In the plane the Ge has r²SCAN's lattice constant (a = 5.677 Å). The film is one small, fully bonded network of about 3.6 g/cm³, which stands in for the glass. The channel's atoms with one, two and three bonds to O number 4, 4 and 0 at interface 1, and 1, 4 and 3 at interface 2. The cell is one of 48 networks that were annealed by switching bonds under a model of springs, with six H atoms on chosen sorts of site. The learned potential PET-MAD relaxed the lowest, and r²SCAN chose among eight for a low energy, a clean gap, a small field in the channel and a usual density. The cell was aged until 47 anneals and pushes with PET-MAD proposed nothing that r²SCAN put 0.01 eV lower. r²SCAN then relaxed its atoms and its period. A real interface has many local structures, and this is only one.", "method": "Plane-wave PAW DFT in our DFT code, with waves that fade out about a cutoff of 510 eV and end at 561, the one k-point (¼, ¼, ¼) and 0.01 eV of Gaussian smearing. A model of springs sketched routes for this step, with its possible partners and the sides from which they meet. PET-MAD and another learned potential followed those, and proposed 7 routes. The meta-GGA r²SCAN took a single point at each one's top, and relaxed the ends of each, with all atoms free in a fixed lattice. It ran a climbing-image nudged elastic band of five inner images on 1 of them. The screened hybrid HSE06 then relaxed that route's ends and band again. The values in the double range-separated hybrid HISS and the long-range corrected hybrid LC-ωPBE are single points on HSE06's structures. The values in r²SCAN+rVV10 and the GGA RPBE are single points on r²SCAN's structures. The periodic images of each stage's fitted dipole are removed by this study's own model of layered dielectrics. Every functional's start, top and end were solved with a search for lower electronic states. This is one step at one site of one model, and another mechanism can be lower. The energies have no vibrations, tunnelling or temperature.", "known_errors": "Against 10 measured activation energies of H₂'s reaction with dangling bonds and of the H's loss, with zero-point terms, HSE06 was 0.35 eV off on average (16% of their size). That missed our marks, but beat predicting no change between like cases. The others' mean misses were: HISS 0.36 eV (17%), r²SCAN 0.39 eV (18%). At the Si and Ge of a channel, its barriers counted from H₂ in the gas were on average 0.33 eV too low (21%), and its energies to free an H atom 0.48 eV too high (18%). Some of the measured barriers count from H₂ dissolved in the oxide, which could move that first error by 0.1 eV (6%) either way. Those are all in Si, SiGe, SiC or SiO₂, and no other material's, passivant's or step's energy was checked. In 162 cases drawn at random, a wider search from another seed found a top over 0.1 eV lower in r²SCAN for 11, by up to 1.05 eV (65% of its barrier). In 124 cases, VASP's r²SCAN barrier on the same structures differed by 0.01 eV on average (0.9%). A site alone was relaxed once from the clean stack's structure, with no search for lower forms. ", "notes": ["In HSE06 and r²SCAN the step between the relaxed ends differs from its name, as Ge91–N194 is bonded at both ends.", "In HSE06 and r²SCAN the H that is given off ends bonded to Ge92, and not as a free atom.", "In RPBE the start has an electron in the stack's own bands, or on atoms further from the site. Its energy then may depend on this thin cell, so no barrier or reaction energy uses it.", "In RPBE the top has a hole in the stack's own bands, or on atoms further from the site. Its energy then may depend on this thin cell, so no barrier or reaction energy uses it."], "conventions": "The reaction energy is the end's less the start's. Each is this route's own local minimum, with the reactants or the products side by side, and their lowest form can lie well under it. Atoms keep their numbers in the clean stack, but for added ones and the site's own H, which follow those, and z runs across the layers. Each near atom is given in one periodic image, so a bond may cross the cell's edge. An IAO charge is an atom's charge in our DFT code's intrinsic atomic orbitals.", "bonds_in_HSE06": {"broken": ["Ge84–Ge92", "N194–H197"], "formed": ["Ge92–H197"]}, "reverse_barrier_eV": {"HSE06": 0.25, "HISS": 0.45, "LC-ωPBE": 0.63, "r²SCAN": 0.17, "r²SCAN+rVV10": 0.17}, "agreement_of_the_functionals": {"spread_of_the_barrier": "0.32 eV, or 18% of HSE06's barrier", "all_give_the_reaction_energy_one_sign": true}, "paths": {"HSE06": {"distance_along_it_angstrom": [0.0, 0.98, 1.72, 2.73, 3.45, 3.98, 4.51], "uncorrected_energy_eV": [0.0, 0.07, 0.23, 0.63, 1.78, 1.61, 1.53], "lengths_angstrom": {"Ge84–Ge92": [2.57, 2.59, 2.61, 2.72, 3.0, 3.11, 3.18], "Ge91–N194": [1.92, 1.93, 1.94, 1.96, 1.85, 1.81, 1.81], "Ge92–H197": [2.85, 2.75, 2.63, 2.33, 1.65, 1.53, 1.53], "N194–H197": [1.04, 1.03, 1.03, 1.03, 1.6, 2.13, 2.52]}}, "r²SCAN": {"distance_along_it_angstrom": [0.0, 0.7, 1.52, 2.25, 3.04, 3.67, 4.64], "uncorrected_energy_eV": [0.0, 0.03, 0.15, 0.33, 0.68, 1.59, 1.41], "lengths_angstrom": {"Ge84–Ge92": [2.57, 2.58, 2.6, 2.64, 2.77, 2.94, 3.12], "Ge92–H197": [2.87, 2.81, 2.71, 2.55, 2.24, 1.64, 1.52], "N194–H197": [1.04, 1.04, 1.03, 1.02, 1.04, 1.63, 2.46]}}}, "hydrogen's_vibrations_in_r²SCAN": {"moving_atoms_with_all_others_held": ["H197"], "harmonic_modes_per_cm": {"start": [1202, 1259, 2959], "top": ["463i", 859, 1348], "end": [494, 669, 2096]}, "zero_point_energy_to_add_eV": {"barrier": {"H": -0.199, "D": -0.141}, "reverse_barrier": {"H": -0.065, "D": -0.046}, "reaction_energy": {"H": -0.134, "D": -0.095}}}, "electrons_in_HSE06": {"gap of Ge, eV": 0.67, "start": {"iao_charges": {"N194": -0.69, "H195": 0.34, "H196": 0.34, "H197": 0.33, "Ge91": 0.78}, "hirshfeld_spins": {"Ge92": 0.24, "Ge84": 0.1, "O145": 0.09, "Ge83": 0.07}, "localised orbitals over the valence edge of Ge": [{"eV": 0.29, "spin": "up", "filling": 1.0, "largest_shares": {"Ge92": 0.2, "Ge84": 0.11, "Ge83": 0.07, "O145": 0.07}}]}, "top": {"iao_charges": {"N194": -0.79, "H195": 0.32, "H196": 0.31, "H197": 0.09, "Ge91": 0.83}, "hirshfeld_spins": {"Ge84": 0.34, "Ge92": 0.07}, "localised orbitals over the valence edge of Ge": [{"eV": 0.25, "spin": "down", "filling": 0.0, "largest_shares": {"Ge84": 0.29, "Ge92": 0.06, "Ge95": 0.05, "Ge85": 0.05}}]}, "end": {"iao_charges": {"N194": -0.88, "H195": 0.3, "H196": 0.3, "H197": -0.05, "Ge91": 0.85}, "hirshfeld_spins": {"Ge84": 0.41, "Ge92": 0.07}, "localised orbitals over the valence edge of Ge": [{"eV": 0.47, "spin": "down", "filling": 0.0, "largest_shares": {"Ge84": 0.32, "Ge79": 0.05}}]}}, "ends_in_HSE06": {"start": [{"atom": "N194", "bonds_angstrom": {"H195": 1.025, "H196": 1.025, "H197": 1.038, "Ge91": 1.924}, "bond_angles_degrees": [104.4, 107.5, 107.9, 109.7, 109.7, 117.1]}, {"atom": "H195", "bonds_angstrom": {"N194": 1.025}}, {"atom": "H196", "bonds_angstrom": {"N194": 1.025}}, {"atom": "H197", "bonds_angstrom": {"N194": 1.038}}, {"atom": "Ge91", "bonds_angstrom": {"O165": 1.756, "N194": 1.924, "Ge81": 2.419, "Ge88": 2.441}, "bond_angles_degrees": [90.0, 107.1, 109.4, 111.3, 117.0, 118.6]}], "end": [{"atom": "N194", "bonds_angstrom": {"H195": 1.014, "H196": 1.016, "Ge91": 1.81}, "bond_angles_degrees": [107.3, 109.8, 111.0]}, {"atom": "H195", "bonds_angstrom": {"N194": 1.014}}, {"atom": "H196", "bonds_angstrom": {"N194": 1.016}}, {"atom": "H197", "bonds_angstrom": {"Ge92": 1.527}}, {"atom": "Ge91", "bonds_angstrom": {"O165": 1.774, "N194": 1.81, "Ge81": 2.434, "Ge88": 2.44}, "bond_angles_degrees": [105.5, 105.7, 107.1, 110.6, 113.1, 114.1]}]}, "near_atoms_in_HSE06_angstrom": {"start": {"H197": [-0.68, -0.66, 0.84], "N194": [-1.49, -1.29, 0.69], "Ge92": [0.79, 1.45, -0.38], "H196": [-2.26, -0.84, 1.2], "H195": [-1.31, -2.2, 1.14], "O145": [0.09, 0.76, 1.32], "Ge91": [-2.06, -1.58, -1.13], "Ge84": [2.26, 0.29, -2.15], "O170": [2.45, -2.51, -0.25], "Ge126": [-1.08, 1.45, 2.41], "Ge81": [-0.32, -2.72, -2.35], "O156": [-2.68, 0.87, 1.86], "Ge97": [2.6, 2.84, 0.56], "Ge95": [3.61, -1.31, -0.91], "Ge88": [-3.23, 0.23, -2.28], "Ge90": [1.35, -3.78, -0.85], "O144": [1.81, -2.73, 2.56], "O148": [-0.95, -3.2, 2.68], "O165": [-3.29, -2.7, -0.56], "O147": [-0.89, 1.12, 4.1], "O158": [0.47, -4.3, 0.61], "Ge115": [0.59, -3.94, 2.31], "O137": [-2.25, -1.28, 4.16], "Ge122": [-4.24, 1.7, 1.98], "Ge117": [-2.41, -2.9, 3.61], "O187": [-3.74, -2.79, 2.48], "Ge73": [-1.81, -4.13, -3.71], "Ge94": [-4.47, -3.94, -1.0], "Ge80": [-4.71, -1.21, -3.63]}, "top, those over 0.1 Å from the start": {"H197": [0.0, 0.0, 0.0], "N194": [-1.21, -0.9, 0.52], "Ge92": [0.65, 1.51, -0.14], "H196": [-1.85, -0.3, 1.04], "H195": [-0.94, -1.66, 1.14], "O145": [-0.11, 2.0, 1.46], "Ge91": [-2.02, -1.54, -1.03], "Ge84": [2.35, 0.26, -2.28], "Ge126": [-1.22, 1.8, 2.73], "O156": [-2.73, 1.1, 2.07], "O148": [-0.99, -3.1, 2.68], "O165": [-3.22, -2.69, -0.43], "O147": [-0.68, 0.93, 4.12], "Ge115": [0.49, -3.93, 2.29], "O137": [-2.36, -1.22, 4.19], "Ge122": [-4.35, 1.75, 1.97], "O187": [-3.86, -2.71, 2.54], "Ge94": [-4.4, -3.91, -0.91]}, "end, those over 0.1 Å from the start": {"H197": [0.75, 0.15, -0.31], "N194": [-1.36, -0.87, 0.63], "Ge92": [0.65, 1.66, -0.14], "H196": [-2.1, -0.4, 1.15], "H195": [-1.01, -1.63, 1.2], "O145": [-0.17, 1.92, 1.41], "Ge91": [-2.03, -1.5, -0.93], "Ge84": [2.42, 0.25, -2.36], "Ge126": [-1.27, 1.75, 2.71], "Ge81": [-0.36, -2.66, -2.28], "O156": [-2.81, 1.1, 2.12], "O148": [-0.98, -3.08, 2.76], "O147": [-0.7, 0.89, 4.08], "Ge115": [0.48, -3.92, 2.32], "O137": [-2.42, -1.24, 4.25], "Ge122": [-4.41, 1.8, 1.99], "Ge117": [-2.49, -2.83, 3.62], "O187": [-3.85, -2.73, 2.53]}}, "run_times": ["r²SCAN relaxation in our DFT code (193 atoms): 119 s on 16 vCPUs (AMD EPYC).", "r²SCAN single point with a search for lower states in our DFT code, 5 runs (192 to 196 atoms): 159 to 623 s each on 16 vCPUs (AMD EPYC, Intel Xeon).", "sketches of the reaction's routes from a model of springs: 6 s on 2 vCPUs (Intel Xeon).", "searches for saddles and their ends with a learned potential, and not DFT (196 atoms): 95 s on one shared H100.", "r²SCAN single point in our DFT code, 7 runs (196 atoms): 112 to 289 s each on 16 vCPUs (AMD EPYC, Intel Xeon).", "r²SCAN relaxation of a reaction's end in our DFT code, 15 runs (192 to 196 atoms): 222 to 1,095 s each on 16 vCPUs (AMD EPYC, Intel Xeon, Intel Xeon 6975P-C).", "search of the reaction's routes with the learned potential PET-MAD (196 atoms): 574 s on 16 vCPUs (AMD EPYC).", "r²SCAN elastic band in our DFT code (196 atoms): 1,720 s on 32 vCPUs (AMD EPYC).", "HSE06 relaxation in our DFT code (193 atoms): 317 s on 32 vCPUs (AMD EPYC).", "HSE06 single point with a search for lower states in our DFT code, 2 runs (192 to 193 atoms): 48 to 64 s each on one H200.", "HSE06 relaxation of a reaction's end in our DFT code, 2 runs (196 atoms): 847 to 1,094 s each on 32 vCPUs (AMD EPYC 9755, Intel Xeon).", "HSE06 elastic band in our DFT code (196 atoms): 5,211 s on 60 vCPUs (AMD EPYC).", "HSE06 single point with a search for lower states in our DFT code, 2 runs (196 atoms): 777 to 1,785 s each on 32 vCPUs (AMD EPYC, AMD EPYC 9755).", "HSE06 single point with a search for lower states in our DFT code (196 atoms): 48 s on one H100.", "HSE06 relaxation of a reaction's end in our DFT code (192 atoms): 31 s on one H200.", "HISS single point with a search for lower states in our DFT code (196 atoms): 1,150 s on 32 vCPUs (Intel Xeon).", "HISS single point with a search for lower states in our DFT code, 2 runs (192 to 193 atoms): 60 to 76 s each on one H200.", "HISS single point with a search for lower states in our DFT code, 2 runs (196 atoms): 60 to 62 s each on one H100.", "RPBE single point with a search for lower states in our DFT code, 5 runs (192 to 196 atoms): 150 to 588 s each on 16 vCPUs (AMD EPYC, Intel Xeon).", "r²SCAN+rVV10 single point with a search for lower states in our DFT code, 5 runs (192 to 196 atoms): 246 to 864 s each on 16 vCPUs (AMD EPYC, Intel Xeon).", "LC-ωPBE single point with a search for lower states in our DFT code, 2 runs (196 atoms): 2,598 to 6,158 s each on 32 vCPUs (AMD EPYC, Intel Xeon).", "LC-ωPBE single point with a search for lower states in our DFT code, 2 runs (192 to 193 atoms): 115 to 124 s each on one H200.", "LC-ωPBE single point with a search for lower states in our DFT code (196 atoms): 111 s on one H100.", "r²SCAN displacements of hydrogen in our DFT code, 3 runs (196 atoms): 701 to 1,602 s each on 16 vCPUs (Intel Xeon)."]}